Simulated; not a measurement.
{"formula": "K2LiCuCl6", "space_group": "P2_1/c", "property": "relaxed structure and formation energy", "method": {"name": "r²SCAN+rVV10", "program": "dft"}, "notes": ["The hull is built from a list of measured and predicted phases of these elements, in the same method. Most of those were relaxed by a learned potential and then loosely by DFT, which in a few left the potential's cell as it was.", "In our tests the cohesive energies of 22 transition metals missed by 0.4 eV per atom on average, and a compound carries its elements' errors in proportion.", "A label such as Cl1 counts that element's sites, in the structure's order.", "The formation energy is relative to bcc K, bcc Li, fcc Cu and Cl₂ molecules.", "Our list of phases has no other structure of this formula, so none was compared."], "caution": "Some of these results are doubtful; see the notes after them.", "structure": {"cell": {"a": 7.349, "b": 6.726, "c": 11.483, "beta": 124.32}, "sites": [["K", "4e", 0.2332, 0.0296, 0.7362], ["Li", "2a", 0, 0, 0], ["Cu", "2d", 0.5, 0, 0.5], ["Cl", "4e", 0.1645, 0.25, 0.9629], ["Cl", "4e", 0.2983, 0.7593, 0.9787], ["Cl", "4e", 0.3452, 0.0007, 0.2713]], "relaxed_in": "r²SCAN+rVV10", "before_relaxation": {"source": "a calculated one from the Alexandria database", "space_group": "P2_1/c", "cell": {"a": 7.571, "b": 7.217, "c": 11.565, "beta": 124.65}, "sites": [["K", "4e", 0.2229, 0.0297, 0.7328], ["Li", "2a", 0, 0, 0], ["Cu", "2d", 0.5, 0, 0.5], ["Cl", "4e", 0.1599, 0.238, 0.9661], ["Cl", "4e", 0.2809, 0.7334, 0.9575], ["Cl", "4e", 0.3547, 0.0339, 0.2719]]}}, "values": {"formation_energy_eV_per_atom": -1.575, "energy_above_hull_meV_per_atom": 47, "cohesive_energy_eV_per_atom": 3.12, "band_gap_eV": 0.59, "gap_is_direct": false, "least_direct_gap_eV": 0.64, "density_g_per_cm3": 2.56, "volume_Å3_per_atom": 23.44, "magnetic_order": "none", "dimensions_of_bonding": 3, "is_polar": false, "nearest_neighbours_Å": {"Cu–Cl": 2.2, "Li–Cl": 2.25, "K–Cl": 3.13}, "neighbours": {"K": "10 Cl at 3.13 to 3.79 Å [2 more Cl at 4.21 to 4.22 Å]", "Li": "6 Cl (2 at 2.25, 2 at 2.69 and 2 at 2.84 Å, the nearest two 180° apart) [LiCl₆ octahedron, uneven bonds, angles 80 to 100°]", "Cu": "6 Cl (2 at 2.20, 2 at 2.21 and 2 at 2.81 Å) [CuCl₆ octahedron, uneven bonds]", "Cl1": "1 Li at 2.25 Å, 1 Cu at 2.81 Å and 3 K (1 at 3.13, 1 at 3.24 and 1 at 3.27 Å)", "Cl2": "1 Cu at 2.21 Å, 1 Li at 2.84 Å and 4 K at 3.13 to 3.79 Å", "Cl3": "1 Cu at 2.20 Å, 1 Li at 2.69 Å and 3 K (1 at 3.15, 1 at 3.23 and 1 at 3.63 Å)"}, "shortest_distances_of_other_pairs_Å": {"K–Li": 3.88}, "lowest_mixture_of_other_formulas": [{"formula": "KCuCl3", "space_group": "P2_1/c", "share_of_atoms": 0.5, "formation_energy_eV_per_atom": -1.425, "structure_is_from": "the Materials Project"}, {"formula": "KCl3", "space_group": "Pnma", "share_of_atoms": 0.2, "formation_energy_eV_per_atom": -1.281, "structure_is_from": "our own calculations"}, {"formula": "LiCl", "space_group": "Fm-3m", "share_of_atoms": 0.2, "formation_energy_eV_per_atom": -2.126, "structure_is_from": "the Materials Project"}, {"formula": "KCl", "space_group": "Fm-3m", "share_of_atoms": 0.1, "formation_energy_eV_per_atom": -2.288, "structure_is_from": "the Materials Project"}], "energy_above_that_mixture_meV_per_atom": 47}, "notes_on_the_results": {"notes": ["DFT reaches this structure both by itself and after a learned potential has taken the relaxation's first steps. No distortion of lower symmetry was looked for, except any that an order of spins or orbitals brings, so the crystal may be unstable against one.", "With a gap as narrow as this crystal's, r²SCAN+rVV10 can put the wrong valley lowest, as it does in Ge.", "Through its 6 Cl, Li shares corners with 6 Cu. Through its 6 Cl, Cu shares corners with 6 Li. That count leaves out K.", "No moments survive from a start with parallel spins.", "The band gap is indirect, from Γ to a point near k = (0.48, 0.17, −0.01). The least direct gap lies at Γ. Here k is in the reciprocal axes of the conventional cell.", "At its size, the gap in r²SCAN+rVV10 is typically 20 to 40% too narrow, by our tests, and can be under half the real one."], "on_the_method": {"known_error": "On compounds with a large volume per atom in our tests, it missed measured formation enthalpies by 0.06 eV per atom and volumes by 1.7% on average. Its competing phases and elements may have used any of our builds. Put on one zero, their energies agreed within 0.13 meV per atom in nine of ten, but about one magnetic run in fifty ended in another state."}}, "run_times": {"relaxation_and_ground_state": ["The learned potential PET-MAD, first guess at the structure, which DFT may not use (20 atoms): 14 s on 4 vCPUs (AMD EPYC).", "r²SCAN+rVV10 single point, 5 runs (20 atoms): from 10 s (80 k-points) to 26 s (96 k-points) on 16 vCPUs (Intel Xeon), summing to 77 s.", "r²SCAN+rVV10 relaxation, 3 runs (20 atoms): from 7 s (24 k-points, 2 steps) to 18 s (24 k-points, 7 steps) on 16 vCPUs (Intel Xeon), summing to 41 s.", "r²SCAN+rVV10 single point with band energies, 2 runs (20 atoms, 60 k-points): 10 s (bands at 13 k-points) and 27 s (bands at 105 k-points) on 16 vCPUs (Intel Xeon).", "Together these used 42 vCPU-minutes."]}}